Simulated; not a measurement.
{"title": "A matched pair for the selective deposition of Ru: RuCp₂, with no inhibitor, on hydroxylated Si and on SiO₂", "precursor": "RuCp₂ [bis(cyclopentadienyl)ruthenium]", "co-reactant": "H₂ [hydrogen]", "series": ["Selective deposition: RuCp₂ [bis(cyclopentadienyl)ruthenium], with no inhibitor, on two surfaces. The first is each member in turn, and the second is amorphous SiO₂ with 4.1 OH per nm²", "Selective deposition: each precursor, with no inhibitor, on two surfaces. The first is Si(100)-(2×1), with one OH and one H on each dimer, and every OH on the same side of the row, and the second is amorphous SiO₂ with 4.1 OH per nm²"], "method": "Plane-wave PAW DFT, on periodic slabs. Learned potentials quenched any glass and proposed the poses and paths, and r²SCAN+rVV10 refined the lowest, so it gives the structures, bond lengths and charges. The other functionals' energies are single points on those structures, with hybrids only where the slab has a gap. A lower pose or path may exist, and only a few sorts of first reaction were searched.", "known_errors": "Such calculations failed our test of whether they predict a measured selectivity. A kinetic rule, which we fixed beforehand, turned their energies into a call of growth on one surface, on the other, or with no selectivity. It was right for 22 of 50 published cases (44%), where always saying “no selectivity” is right for 25. Of the 25 selective cases it got 6 and had 3 backwards, and it called 9 of the other 25 selective. Where all the functionals agreed it was right for 19 of 38. On 24 further cases it got 11, as does that same guess. This tests the slabs, the energies and that rule together, and says nothing of any one energy's accuracy. The simpler comparisons of rates that are given here weren't tested themselves, and neither they nor the methods' agreement should be read as a forecast of whether or where a film grows. Each surface is one small, ideal patch, which is taken to stay as it is. A rate is that of the most reactive site that was found, however scarce, so a face with few such sites can seem as reactive as one with many. Steps, grain boundaries, dirt, later reactions, the precursor's decomposition in the gas and the growth of nuclei are left out, so a ratio of first steps' rates isn't a film's selectivity. This method's transition states missed our check against measurements: r²SCAN+rVV10 put 18 of 19, mostly of small molecules on silicon and metals, lower against the gas than experiments do, and was off by 0.38 eV on average (76% of their mean size, or 3.7 decades in a rate at 250 °C), and rev-vdW-DF2 by 0.30 eV (59%). A second check judged r²SCAN+rVV10's mean errors by pass marks that we fixed beforehand. Its measurements are mostly of small molecules, and its desorptions mostly of weakly bound ones, near 200 K. The 55 free-energy barriers to desorption from metals were 22% off, mostly too high, which passes, but is no better than guessing one value for all (rev-vdW-DF2 was 30% off, mostly too low, and misses). Without Au and Ag r²SCAN+rVV10's error is 32%, which would miss. The 31 on bare oxides and graphite were 18% off, which passes (rev-vdW-DF2 was 29% off, and misses). The 20 prefactors of desorption were 1.5 decades off, mostly too high, which only just passes, but is no better than guessing one value for all. The 16 free-energy barriers to a first reaction on metals were 26% off, mostly too low, which misses (rev-vdW-DF2 was 26% off, mostly too low, and misses). The 14 free-energy barriers to a layer's decomposition on metals were 51% off, mostly too high, which misses, and is no better than guessing one value for all (rev-vdW-DF2 was 50% off, and misses). The worst was four times too high, in a perfect layer that left its fragments no free site, and 3 more layers gave no value. The 10 chances that a precursor reacts at a collision were 4.2 decades off, too high in 8, which misses, and is no better than guessing one value for all (rev-vdW-DF2 was 4.0 decades off, too high in 8, and misses). About half of those references are our estimates from the dose that saturates a face, whereas the calculation is for its best site. The 12 chances that H₂ or CH₄ reacts at a collision with a metal were 1.6 decades off, too high in 12, which passes (rev-vdW-DF2 was 1.0 decades off, too high in 10, and passes). The 43 full layers' densities were 27% off, which misses. On metals the outcome was right for 42 of 43 molecules that react on heating, and 18 of 27 that leave whole, which misses. Another 5 of its slowest cases hadn't ended. No rate was checked for a precursor of Mo, Ru or Hf, on a native oxide, or for any precursor on a layer. The SiO₂ slab isn't in its lowest form. The values here count from the slab as it was prepared, unless they say otherwise.", "definitions": "Energies are electronic ones, in eV, with no zero-point term. A binding energy, a top and a reaction energy count from the surface and the molecule apart, and are negative where they lie lower. A reaction's top is its highest saddle, or what stands in for one, and its products may lie higher still. Its barrier is that top above the whole molecule's bound state, as it's given. No barrier was searched between that state and the gas or a path's start, so the desorption barrier is taken as the binding's size. A reaction's values are those of the site where its path was followed, and its product may lie lower at another. A table of the fastest reaction's rates takes each method's own fastest at each temperature. A star marks what is bound to the surface, and ·H a molecule or ligand that has taken up a hydrogen.", "rates": {"about": "Rates are by transition-state theory, from each named method's energies on r²SCAN+rVV10's structures, with a value for each temperature. The spread is the range of the methods' logarithms. rev-vdW-DF2 and optB88-vdW are close kin, so their agreement shows little. Gases are ideal, with their translation, rigid rotation, symmetry number and spin. Calculated vibrations are r²SCAN+rVV10's harmonic ones, of the whole molecule and of the surface's light atoms that it engages. A small imaginary one counts as real, and any under 50 cm⁻¹ is raised to that. Estimated vibrations come from a rule of ours, which turns a gas's rigid motions into soft vibrations and is fitted to calculated ones, so their prefactors are only typical ones. On 919 calculated states, most of them outside that fit, it misses the free energy's thermal part by 12% on average (about 13-fold in a rate at 280 °C), and by far more with bulky ligands, so it's shifted to match a like calculated state where there is one. Every site is taken to cover 0.2 nm², to match the calculated one, to ignore its neighbours and to trap each molecule that strikes it while it's empty. Desorption follows from that by detailed balance. “At once” marks a constant over kT/h, about 10¹³ s⁻¹, where this theory fails and no spread is given. A reaction's rate is how fast an unreacted site is converted for good, if that were its only reaction. A product can fall back until its by-product leaves, or until a further step uses it up, which is assumed to take a second. Only the time that a site spends unreacted is counted, so a rate can exceed that step's. The rate includes the wait for a molecule, so it can't exceed the collisions, and methods that all reach that limit may still differ on the barrier. Tunnelling, other conformers and a weakly bound molecule's free gliding are left out, so the spread isn't the whole error. These are single steps on an ideal face, and not rates of growth.", "celsius": [150, 250, 350], "pressures_Pa": {"precursor": 10, "co-reactant": 100}}, "surfaces": {"hydroxylated Si": {"is": "Si(100)-(2×1), with one OH and one H on each dimer, and every OH on the same side of the row", "slab's_band_edges_from_the_vacuum_eV": {"r²SCAN+rVV10": {"highest_filled": -4.92, "lowest_empty": -3.38}, "HSE06-D3(BJ)": {"highest_filled": -5.22, "lowest_empty": -3.23}}}, "SiO₂": {"is": "amorphous SiO₂ with 4.1 OH per nm²", "note": "This is one patch of 1.5 nm² of one glass, whose sites differ from each other and from other patches'. It has strained small rings, and hollows about 5 Å deep.", "slab's_band_edges_from_the_vacuum_eV": {"r²SCAN+rVV10": {"highest_filled": -8.15, "lowest_empty": -1.93}, "HSE06-D3(BJ)": {"highest_filled": -9.09, "lowest_empty": -1.75}}}}, "co_reactant_on_what_the_precursor_leaves_at_250_C": {"SiO₂": {"the_fragment": "It's the product of O–H* + RuCp₂ → O–Ru(C₅H₅)* + CpH. The fragment is taken as given. An atom that is called the face's may be the fragment's.", "cell": "1.45 nm², 111 atoms before the gas, 1×1 k-points and 540 eV", "whole_molecule": {"shortest_distances_Å": {"its H to the face's Ru": 1.76}, "its_most_stretched_bond": "H–H, by 13%", "bader_charge_of_the_bound_molecule_e": -0.02, "binding_energy_eV": {"r²SCAN+rVV10": -0.39, "rev-vdW-DF2": -0.32, "optB88-vdW": -0.32, "HSE06-D3(BJ)": -0.38, "ωB97M-V": -0.4, "spread": "0.08 eV (21%)"}, "vibrations": "calculated", "desorption": {"log10_prefactor_per_second_at_250_C": 15.2, "log10_rate_constant_per_second": {"r²SCAN+rVV10": [11.8, 12.4, 12.9], "rev-vdW-DF2": [12.6, "at once", "at once"], "optB88-vdW": [12.6, "at once", "at once"], "HSE06-D3(BJ)": [11.9, 12.5, 13.0], "ωB97M-V": [11.7, 12.3, 12.8], "spread": [0.9, null, null]}}}, "fastest_reaction_by_r²SCAN+rVV10_at_250_C": {"equation": "Ru(C₅H₅)* + H₂ → RuH* + CpH", "doubts": ["Some of these results are doubtful; see the notes after them."], "sort": "transfer of its hydrogen to the fragment's C₅H₅", "lengths_at_its_top_Å": {"H–H, parting": 3.1, "H–C, forming": 1.1, "Ru–H, forming": 1.58}, "barrier_eV": {"r²SCAN+rVV10": 1.33, "rev-vdW-DF2": 1.29, "optB88-vdW": 1.24, "HSE06-D3(BJ)": 1.42, "ωB97M-V": 1.52, "spread": "0.28 eV (21%)"}, "top_eV": {"r²SCAN+rVV10": 0.94, "rev-vdW-DF2": 0.97, "optB88-vdW": 0.92, "HSE06-D3(BJ)": 1.04, "ωB97M-V": 1.13, "spread": "0.21 eV (22%)"}, "reaction_energy_with_the_by_product_in_the_gas_eV": {"r²SCAN+rVV10": 4.0, "rev-vdW-DF2": 4.14, "optB88-vdW": 4.1, "HSE06-D3(BJ)": 3.87, "ωB97M-V": 3.74, "spread": "0.40 eV (10%)"}, "the_same_with_the_product_settled_to_a_lower_form_which_the_rates_do_not_use_eV": {"r²SCAN+rVV10": 2.6, "rev-vdW-DF2": 2.95, "optB88-vdW": 2.92, "HSE06-D3(BJ)": 2.49, "ωB97M-V": 2.49, "spread": "0.46 eV (18%)"}, "desorption_barrier_of_the_by_product_eV": {"r²SCAN+rVV10": 4.0, "rev-vdW-DF2": 4.05, "optB88-vdW": 4.04, "HSE06-D3(BJ)": 3.75, "ωB97M-V": 3.51, "spread": "0.54 eV (14%)"}, "vibrations": "calculated", "log10_prefactor_per_second_at_250_C": 12.4, "notes_on_the_results": {"doubts": ["By r²SCAN+rVV10 at 250 °C its product mostly falls back, so its rate rests on the assumed further step, and would be higher if that is quicker.", "Another proposed path, which might be lower, came to nothing in DFT."]}}, "log10_rate_of_the_fastest_reaction_per_site_per_second": {"r²SCAN+rVV10": [-12.3, -11.9, -11.7], "rev-vdW-DF2": [-13.2, -12.7, -12.3], "optB88-vdW": [-12.9, -12.4, -12.1], "HSE06-D3(BJ)": [-13.6, -12.9, -12.5], "ωB97M-V": [-15.0, -14.1, -13.5], "spread": [2.7, 2.2, 1.8]}, "other_reactions": [{"equation": "Ru(C₅H₅)* + H₂ → RuH(C₅H₅)* + H*, with that H on an atom that held the fragment", "r²SCAN+rVV10": {"top_eV": 0.51, "reaction_energy_eV": 0.4}, "notes_on_the_results": {"doubts": ["At 250 °C its product mostly falls back."]}}]}}, "comparison": {"about": "These are calculated steps on ideal slabs, and no forecast of whether or where a film grows, even where the methods agree. A rule that we built on such steps called 22 of 50 published cases of selective deposition rightly (44%), where always saying “no selectivity” gets 25. What follows comes from the same states as the rates above. The precursor's uptake is how often an empty site gains it for at least a second. Where the bound molecule stays that long, every collision is assumed to count, less any that a calculated saddle before that state turns back. Otherwise it's the collisions times the chance of its likeliest reaction that leaves its central atom there. It has a range where a product can fall back or carry that atom off, or where the whole molecule, if it ignored its neighbours, would fill most sites but leaves within a second, as the further step that uses that state up takes a second or no time. Where r²SCAN+rVV10 has a by-product leave within that second, its calculated exit is the further step, and gives no range.", "log10_of_the_precursor's_uptake_on_hydroxylated Si_over_that_on_SiO₂": {"r²SCAN+rVV10": ["-8.7 to -3.9", -2.5, -2.7], "rev-vdW-DF2": ["-7.2 to -2.9", -2.3, -2.6], "optB88-vdW": ["-10.1 to -5.3", -3.4, -3.4], "HSE06-D3(BJ)": ["-7.6 to -4.1", -4.0, -4.0], "ωB97M-V": ["-9.4 to -6.4", -5.8, -5.5], "spread": [3.5, 3.5, 2.9]}, "at_250_C": "By r²SCAN+rVV10, on hydroxylated Si the precursor is taken up by reacting (O–H* + RuCp₂ → O–Ru(C₅H₅)* + CpH), at under 10^-10 s⁻¹. On hydroxylated Si part of that reaction's way has no calculated top, so the rate may be too high. On SiO₂ the precursor is taken up by reacting (O–H* + RuCp₂ → O–Ru(C₅H₅)* + CpH), at under 10^-10 s⁻¹. Its calculated uptake is at least tenfold faster on SiO₂ by all 5 methods. It's under 10^-4 s⁻¹ on both by all 5 methods."}, "run_times": {"about": "Measured hours of all the calculations that this pair draws on, most of which other records share. A card is a GPU.", "programs": ["dft", "dft", "PET-MAD-S 1.6.0", "simple-dftd3 1.7"], "r²SCAN+rVV10": {"core_hours": 400.63}, "rev-vdW-DF2": {"core_hours": 23.78}, "optB88-vdW": {"core_hours": 26.7}, "HSE06-D3(BJ)": {"core_hours": 129.46, "card_hours": 0.06}, "ωB97M-V": {"core_hours": 300.04, "card_hours": 0.15}, "searches, and other runs": {"core_hours": 156.61, "card_hours": 0.17}}}